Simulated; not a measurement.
{"formula": "MnGa", "space_group": "P4/mmm", "property": "surface energy and work function", "of": {"face": "(1 0 0)", "terminations": ["Mn, with Ga at 1.39 Å beneath it as cut", "Ga, with Mn at 1.39 Å beneath it as cut"]}, "method": {"name": "r²SCAN on a slab", "program": "dft", "known_error": "In our r²SCAN tests on four faces of Fe and Ni, work functions were 0.25 to 1.0 eV too low, and Fe's mean surface energy matched measurement; other magnets' are untested."}, "notes": ["The slab was started in the crystal's magnetic order, and no other was tried at the face.", "The surface stress is rough: in our test on one face of a metal, it went from 0.8 to 1.9 N/m with the mesh and the thickness.", "The moments are sizes, for each element's outermost atoms, however deep those lie. Each is within a sphere whose radius is about 0.4 of its atom's shortest bond, so a change in that bond at the face changes the value by that alone.", "The cut breaks 39.4 Mn–Ga (2.68 Å), 9.8 Ga–Ga (2.78 Å) and 9.8 Mn–Mn (2.78 Å) bonds per nm², for the two new faces together.", "The slab's two sides differ, so its energy and stress are their means, and any pair of numbers is in the order of the terminations.", "The slab is bare and stoichiometric. A learned potential (PET-OMat) chose its cut and starting positions, from which r²SCAN relaxed it, with its middle held. A reconstruction may have been missed, and no other thickness was tried.", "The remaining notes are on the crystal's structure and ground state.", "r²SCAN can give a metal moments that are too large, or that the real one lacks, and can choose the wrong order.", "r²SCAN's large moments on Mn made several metals' volumes over 5% too large in our tests."], "caution": "The crystal's structure or ground state is in some doubt; see the notes after the results.", "structure": {"cell": {"a": 2.78, "c": 3.654}, "sites": [["Mn", "1a", 0, 0, 0], ["Ga", "1d", 0.5, 0.5, 0.5]], "relaxed_in": "r²SCAN", "starting_structure": "a calculated one from the Materials Project", "slab": {"atoms": 16, "thickness_A": 11.1, "surface_cell": {"a": 2.78, "b": 7.31, "gamma": 90.0}}}, "values": {"mean_surface_energy_J_per_m2": 1.53, "work_function_eV": [3.81, 4.25], "mean_tensile_surface_stress_averaged_over_directions_N_per_m": 1.1, "outer_atoms_move_out_from_slab_middle_A": [{"Mn": 0.0}, {"Ga": -0.03}], "moment_within_spheres_of_topmost_atoms_μB": [{"Mn": 3.92}, {"Mn": 3.59}], "their_moment_within_spheres_in_the_crystal_μB": [{"Mn": 3.44}, {"Mn": 3.44}]}, "ground_state": {"method": "r²SCAN", "program": "dft", "energy_above_hull_meV_per_atom": 0, "magnetic_order": "antiferromagnetic"}, "notes_on_the_results": {"notes": ["Another cut of this face gives 1.51 J/m².", "Another cut of this face gives 1.45 J/m².", "The remaining notes are on the crystal's structure and ground state.", "Against the structure on which the magnetic orders were first compared, the lowest one's relaxation strains the crystal by up to 3.6%."]}, "run_times": {"this_property": ["The learned potential PET-OMat, first guess at the structure, which DFT may not use (4 atoms): 9 s on 4 vCPUs (AMD EPYC).", "The learned potential PET-OMat, screening and relaxations of candidate slabs, 3 runs (at most 96 atoms): from 18 s (1 face) to 73 s (12 faces) on 16 vCPUs (Intel Xeon), summing to 1.9 min.", "r²SCAN relaxation in a fixed cell, 5 runs (spin-polarised, cell with vacuum): from 44 s (8 atoms, 169 k-points, 4 steps) to 2.5 min (16 atoms, 65 k-points, 5 steps) on 16 vCPUs (AMD EPYC), summing to 7.1 min.", "r²SCAN single point, 4 runs (spin-polarised, cell with vacuum): from 57 s to 87 s (both of those: 16 atoms, 160 k-points) on 16 vCPUs (AMD EPYC), summing to 4.7 min.", "r²SCAN single point, 4 runs (spin-polarised): from 48 s (4 atoms, 3,600 k-points) to 2.8 min (8 atoms, 400 k-points, cell with vacuum) on 4 vCPUs (Intel Xeon), summing to 6.1 min.", "Together these used 4.1 vCPU-hours.", "These runs were for 5 cuts of its faces together."]}}